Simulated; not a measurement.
{"formula": "KVO3", "space_group": "P2_1/m", "property": "effective masses", "method": {"name": "r²SCAN without spin–orbit coupling or phonons, as the bare bands' conductivity masses, averaged over each edge's carriers at 300 K", "program": "The DFT code and BoltzTraP2 26.3.1"}, "notes": ["A carrier's mass is the harmonic mean over directions.", "The distance to the next band is the least at one k-point, among the states within 0.1 eV of the edge.", "Values are capped at 50 mₑ. A heavier mass is only rough, and the interpolation's noise can make it far too light.", "Coordinates of k are in the reciprocal axes of the conventional cell.", "The remaining notes are on the crystal's structure and ground state.", "In a chromate or an alkali metal's vanadate, the gap in r²SCAN can be too wide, as four were by 15 to 23% in our tests."], "caution": "Some of these results are doubtful; see the notes after them.", "structure": {"cell": {"a": 5.74, "b": 5.138, "c": 6.802, "beta": 111.52}, "sites": [["K", "2e", 0.0664, 0.25, 0.2608], ["V", "2e", 0.4126, 0.25, 0.92], ["O", "2e", 0.2011, 0.25, 0.6813], ["O", "4f", 0.3296, 0.5054, 0.062]], "relaxed_in": "r²SCAN", "starting_structure": "a calculated one from the Alexandria database"}, "values": {"electron_mass_mₑ": 7.8, "electron_masses_by_direction_mₑ": {"along b": 2.7, "at 9° from the normal to the ab plane": "over 50", "at 9° from a": "over 50"}, "electron_density_of_states_mass_mₑ": 12, "effective_density_of_conduction_states_at_300_K_per_cm3": 1e+21, "conduction_bottom_at": "Γ", "distance_to_the_next_conduction_band_eV": 0.24, "hole_mass_mₑ": 3.2, "hole_masses_by_direction_mₑ": {"along b": 1.2, "at 3° from a": 12, "at 3° from the normal to the ab plane": "over 50"}, "hole_density_of_states_mass_mₑ": 6.9, "effective_density_of_valence_states_at_300_K_per_cm3": 4.6e+20, "valence_top_at": "zone-boundary point k = (0.5, 0, 0)", "distance_to_the_next_valence_band_eV": 0.11}, "ground_state": {"method": "r²SCAN", "program": "dft", "energy_above_hull_meV_per_atom": 32, "magnetic_order": "none"}, "notes_on_the_results": {"notes": ["Electrons, whose edge lies at Γ: 2.73 mₑ along b, 78 at 9° from the normal to the ab plane and 290 at 9° from a, with a harmonic mean of 7.83. Their density-of-states mass, with all bands and valleys, is 11.7 mₑ. At the edge's own wavevector, the next band lies 0.37 eV higher. Among the states within 0.1 eV of the edge, that vertical distance falls to about 0.24 eV.", "Holes, whose edge lies at the zone-boundary point k = (0.5, 0, 0): 1.19 mₑ along b, 11.9 at 3° from a and 150 at 3° from the normal to the ab plane, with a harmonic mean of 3.23. Their density-of-states mass, with all bands and valleys, is 6.92 mₑ. At the edge's own wavevector, the next band lies 0.27 eV lower. Among the states within 0.1 eV of the edge, that vertical distance falls to about 0.11 eV.", "The remaining notes are on the crystal's structure and ground state.", "The crystal lies 32 meV per atom above another structure of this formula, a measured one (COD 1527491) in space group Pbcm."], "on_the_method": {"known_error": "We have no test on bands as narrow as its electrons' and holes', whose masses depend strongly on the functional, and whose real carriers often hop as small polarons."}}, "run_times": {"this_property": ["r²SCAN single point with band energies (10 atoms, 60 k-points, bands at 88 k-points): 13 s on 4 vCPUs (Intel Xeon).", "r²SCAN single point with band energies, 4 runs (10 atoms, 60 k-points): from 7 s (bands at 293 k-points) to 12 s (bands at 320 k-points) on 16 vCPUs (Intel Xeon), summing to 40 s.", "BoltzTraP2, band interpolation and Boltzmann transport (10 atoms, 4 bands, 605 irreducible k-points): 6 s on 4 vCPUs (AMD EPYC).", "Together these used 12 vCPU-minutes."]}}